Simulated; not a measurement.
{"formula": "HfVSn", "space_group": "P4/nmm", "property": "electric field gradients and quadrupole couplings", "method": {"name": "r²SCAN", "program": "dft", "known_error": "In our tests on 74 crystals, none a known magnet or with a U, 83 quadrupole couplings lay typically 10% from the measured ones, but small ones can be far off, and in four salts with nearly degenerate d orbitals Fe's Mössbauer splittings were mostly 1.6 to 3 times too large."}, "notes": ["The gradients are for atoms at rest. Vzz is the tensor's principal value of largest size. A coupling is the size of eQVzz/h, for the isotope's tabulated quadrupole moment Q (Stone, IAEA, INDC(NDS)-0833, 2021).", "Spin–orbit coupling is left out, which can move the gradients at and beside Hf and Sn. In our tests it moved some heavy elements' by next to nothing, and Bi's in Bi₂Se₃ by over half.", "The gradients are those of the magnetic state, whose order, uneven filling of the orbitals or slight distortion can give a site a gradient or an asymmetry that the structure's symmetry forbids. Where it makes a site's atoms differ, the largest is given. An NQR line leaves out the hyperfine field of that order, which would split it.", "The remaining notes are on the crystal's structure and ground state.", "r²SCAN's large moments on V made several metals' volumes over 5% too large in our tests."], "caution": "Some of these results are doubtful; see the notes after them.", "values": {"sites": {"Hf": {"Vzz_1e21_V_per_m2": -6.32, "asymmetry": 0.0, "isotope": "177Hf", "quadrupole_coupling_size_MHz": 515, "highest_NQR_line_MHz": 110}, "V": {"Vzz_1e21_V_per_m2": -0.5, "asymmetry": 0.0, "Vzz_axis": "along c", "isotope": "51V", "quadrupole_coupling_size_MHz": 0.624, "highest_NQR_line_MHz": 0.134}, "Sn": {"Vzz_1e21_V_per_m2": -1.26, "asymmetry": 0.0}}}, "structure": {"origin_choice": 2, "cell": {"a": 3.899, "c": 7.695}, "sites": [["Hf", "2c", 0.25, 0.25, 0.3677], ["V", "2a", 0.75, 0.25, 0], ["Sn", "2c", 0.25, 0.25, 0.7464]], "relaxed_in": "r²SCAN", "starting_structure": "a calculated one from the Alexandria database"}, "ground_state": {"method": "r²SCAN", "program": "dft", "energy_above_hull_meV_per_atom": 78, "magnetic_order": "antiferromagnetic"}, "notes_on_the_results": {"notes": ["By Löwdin's projections, V's d orbitals hold 3.96 electrons, and dxy + dx²−y² − (dxz + dyz)/2 − dz² is −0.02, with z along the axis of Vzz. These counts move charge from anions to cations, so they compare only between sites with like neighbours, and to about 0.03 electron. A positive imbalance makes Vzz more positive, but uneven p orbitals, which aren't counted, often outweigh it.", "At Hf and Sn, a coarser mesh of k-points may change the gradient by up to a quarter, or by 0.04 × 10²¹ V/m² where it is small.", "The remaining notes are on the crystal's structure and ground state.", "Only some starts reach its moments, and DFT often gives such a metal moments that the real one lacks, so this one's may not be real."]}, "run_times": {"this_property": ["r²SCAN single point with electric field gradients, 2 runs (12 atoms, spin-polarised): 16 s (768 k-points) and 36 s (392 k-points) on 16 vCPUs.", "r²SCAN single point (12 atoms, 392 k-points, spin-polarised): 66 s on 16 vCPUs (Intel Xeon).", "Together these used 31 vCPU-minutes."]}}